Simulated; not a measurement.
{"formula": "CsF", "space_group": "Fm-3m", "property": "relaxed structure and ground state", "method": {"name": "optB86b-vdW", "program": "VASP 6.6.1", "in_general": "The crystal is relaxed with density functional theory in VASP, a plane-wave PAW code, using optB86b-vdW, a nonlocal van der Waals functional, with spin. DFT starts from a learned potential's guess (PET-MAD or PET-OMat) where that lies near the starting structure, and from the starting structure too where the guess goes far. A few collinear magnetic orders are tried wherever a moment survives, and the relaxation keeps the starting symmetry unless such an order lowers it. All this is at 0 K, for perfectly ordered crystals, without zero-point energy, spin–orbit coupling or a Hubbard U. VASP gives the energies, forces and stresses, and our own optimiser moves the atoms and the cell, with the stress corrected for the finite cutoff."}, "structure": {"cell": {"a": 5.988}, "sites": [["Cs", "4a", 0, 0, 0], ["F", "4b", 0.5, 0.5, 0.5]], "relaxed_in": "optB86b-vdW", "starting_structure": "a measured one from the Crystallography Open Database", "before_relaxation": {"space_group": "Fm-3m", "cell": {"a": 6.008}, "sites": [["Cs", "4a", 0, 0, 0], ["F", "4b", 0.5, 0.5, 0.5]]}}, "values": {"volume_Å3_per_atom": 26.83, "density_g_per_cm3": 4.7, "formation_energy_eV_per_atom": -2.819, "band_gap_eV": 5.47, "least_direct_gap_eV": 5.74, "magnetic_order": "none"}, "measured": ["Measured at an unlisted temperature: a = 6.008 Å (Wyckoff, Crystal Structures, volume 1, 1963; COD 9008621). The relaxed volume is 1.0% smaller."], "notes_on_the_results": {"notes": ["Relaxed CsF: space group Fm-3m, 2 atoms in the primitive cell, 26.83 Å³ per atom, 4.70 g/cm³", "Neighbours: Cs has 6 F at 2.99 Å [CsF₆ octahedron]. F has 6 Cs at 2.99 Å.", "Formation energy: −2.819 eV per atom, from bcc Cs (space group Im-3m) and F₂ molecules.", "Magnetism: no moments survive from a start with parallel spins.", "Band gap (optB86b-vdW): 5.47 eV, indirect, from X to Γ. The least direct gap is 5.74 eV, at X."]}, "run_times": {"this_calculation": ["VASP, optB86b-vdW single point, 2 runs (2 atoms): 12 s (5×5×5 k-mesh, spin-polarised, light settings) and 17 s (7×7×7 k-mesh) on 16 vCPUs (AMD EPYC).", "The learned potential PET-OMat, finite-difference Hessian to precondition DFT's relaxation (2 atoms): 11 s on 4 vCPUs (AMD EPYC).", "VASP, optB86b-vdW relaxation (2 atoms, 5×5×5 k-mesh, 3 steps): 29 s on 16 vCPUs (AMD EPYC).", "VASP, optB86b-vdW single point with band energies (2 atoms, 6×6×6 k-mesh, bands at 52 k-points): 20 s on 16 vCPUs (AMD EPYC).", "Together these used 22 vCPU-minutes."]}}